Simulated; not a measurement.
{"formula": "MgBe2Te3", "space_group": "Cc", "property": "point defect", "of": {"defect": "Li on Mg's site"}, "method": {"name": "HSE06 supercell at one k-point, with the atoms held where r²SCAN+rVV10 left them after a search in PBEsol, and corrected for its size", "program": "VASP 6.6.1, with our DFT code for the band gap and the permittivities, and pydefect 0.10.1 for the correction"}, "notes": ["Charges from +1 to −1 were calculated, in a supercell of 48 atoms whose images lie 11.0 Å apart. There, at one mean-value k-point, away from Γ, VASP relaxed eight defect structures with PBEsol, and then, with r²SCAN+rVV10, the best at each charge that the defect held. A relaxation stops, often at its first step in the second functional, once it is predicted to gain under 4 meV more in the first or 8 meV in the second, and that gain is counted. One that runs out of steps may have up to 50 meV left. The size correction (after Kumagai and Oba) uses a static permittivity of 8.2 to 8.3 by axis.", "Only the nearest neighbours are listed, so longer bonds may be left out.", "The remaining notes are on the crystal's structure and ground state.", "The gap in r²SCAN+rVV10 is typically 20 to 30% too narrow, by our tests.", "With spin–orbit coupling a gap in r²SCAN+rVV10 is usually too narrow, so it needn't be nearer the real one than the gap without."], "caution": "Some of these results are doubtful; see the notes after them.", "structure": {"cell": {"a": 7.219, "b": 12.614, "c": 7.152, "beta": 108.58}, "sites": [["Mg", "4a", 0, 0.0862, 0], ["Be", "4a", 0.0011, 0.4165, 0.9937], ["Be", "4a", 0.497, 0.2427, 0.9929], ["Te", "4a", 0.3554, 0.3986, 0.0976], ["Te", "4a", 0.3602, 0.233, 0.6262], ["Te", "4a", 0.4034, 0.08, 0.1295]], "relaxed_in": "r²SCAN+rVV10", "starting_structure": "a calculated one from the Alexandria database"}, "values": {"host_band_gap_eV": 2.76, "stable_charges": [0, -1], "transition_levels": [{"charges": "0/-1", "above_valence_band_eV": 0.09, "below_conduction_band_eV": 2.67, "kind": "shallow acceptor"}]}, "ground_state": {"method": "r²SCAN+rVV10", "program": "our DFT code", "energy_above_hull_meV_per_atom": 45, "magnetic_order": "none"}, "notes_on_the_results": {"notes": ["VASP then ran HSE06 on two of the defect's structures and on the perfect cell, with the atoms held. Those are the states that were stable in r²SCAN or might become so, and the hybrid hasn't tested any other charge. The valence-band top is the perfect cell's highest level, moved by r²SCAN's step from its k-point to the true top, and the gap of 2.8 eV is HSE06's by our DFT code. These values leave out spin–orbit coupling, which narrows the ground state's gap by 0.26 eV.", "As the Fermi level rises through the gap, the defect's charge goes from 0 to −1. (0/−1) is shallow: no deeper state of its hole was found, and a hydrogen-like model with a calculated band mass of 0.44 free-electron masses binds it by roughly 0.088 eV. No positive state was found to be stable in the gap.", "Counting from the valence-band top, the study from r²SCAN+rVV10's energies, in the same gap, has (0/−1) shallow, about 0.088 eV from the valence-band top by a hydrogen-like model.", "At a charge of −1, it has 4 Te at 2.65 to 2.69 Å, where Mg had 4 Te at 2.74 to 2.76 Å.", "In HSE06 some of the charge is in a band at a charge of 0, so that state is left out.", "These further numbers aren't settled. A state at a charge of 0 isn't counted, since some of the charge is in a band. If it is counted, then by HSE06's own states, at 0 and −1, (0/−1) lies 0.32 eV above the valence-band top. The energy of so spread a hole depends on the cell. At its one k-point, the perfect crystal's highest filled level lies 0.10 eV below the valence-band top, and the hole gains up to 0.11 eV by exchange with itself.", "A shallow level's depth isn't the hybrid's own, since the model takes its mass and permittivity from the study in r²SCAN. HSE06 often makes so wide a gap too narrow, by a few tenths of an eV or, in the widest, by over 2 eV, so levels may lie further from one edge or both than is given, and one just inside the true gap may be missed."], "on_the_method": {"known_error": "Only two deep acceptors' levels were checked, which were 0.06 and 0.13 eV deeper than measured."}}, "run_times": {"this_property": ["Our DFT code, r²SCAN single point, 2 runs (12 atoms): 15 s (36 k-points) and 30 s (135 k-points) on 4 vCPUs (AMD EPYC).", "Our DFT code, r²SCAN single point with band energies (12 atoms, 36 k-points, bands at 79 k-points): 15 s on 16 vCPUs (AMD EPYC).", "Our DFT code, r²SCAN single point with band energies, 2 runs (12 atoms, 36 k-points): 17 s (bands at 8 k-points) and 21 s (bands at 20 k-points) on 4 vCPUs (AMD EPYC).", "Our DFT code, HSE06 single point with band energies (12 atoms, 36 k-points, bands at 1 k-point): 4.2 min on 16 vCPUs (Intel Xeon).", "Our DFT code, r²SCAN single point with band energies (12 atoms, 4×4×4 k-mesh, bands at 4 k-points): 16 s on 4 vCPUs (Intel Xeon 6975P-C).", "Our DFT code, r²SCAN DFPT Γ-point phonons, permittivity and Born charges with their ground state (12 atoms, 60 k-points, further k-points of its own for the field's response): 6.7 min on 4 vCPUs (Intel Xeon Platinum 8488C).", "pydefect, finite-size charge corrections, 8 runs: 2 s each on 4 vCPUs (AMD EPYC), summing to 16 s.", "Its runs, timed or not, include those on the perfect crystal, and the semilocal search for the defect's structures."]}}